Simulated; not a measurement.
{"formula": "C7NClF4", "space_group": "Pca2_1", "property": "band gap", "method": {"name": "HSE06, without phonons or spin–orbit coupling, but for the values that name the coupling", "program": "dft", "known_error": "In our tests on crystals of molecules or rare-gas atoms, HSE06's gap was 2 to 4.6 eV narrower than our G₀W₀'s and 3.8 narrower than one measured band gap, though 0.3 above one edge of absorption."}, "values": {"band_gap_eV": 4.47, "gap_type": "direct", "valence_top_at": "Γ", "conduction_bottom_at": "Γ", "least_direct_gap_eV": 4.47, "band_gap_with_spin_orbit_eV": 4.47}, "structure": {"cell": {"a": 11.385, "b": 6.121, "c": 9.848}, "sites": [["C", "4a", 0.0032, 0.0057, 0], ["C", "4a", 0.0351, 0.3494, 0.1219], ["C", "4a", 0.0741, 0.1432, 0.0808], ["C", "4a", 0.1031, 0.4783, 0.2062], ["C", "4a", 0.1844, 0.0735, 0.1251], ["C", "4a", 0.2126, 0.4063, 0.2502], ["C", "4a", 0.2524, 0.202, 0.2092], ["N", "4a", 0.0548, 0.11, 0.4359], ["Cl", "4a", 0.2064, 0.5625, 0.8578], ["F", "4a", 0.062, 0.6701, 0.2475], ["F", "4a", 0.0682, 0.5776, 0.5794], ["F", "4a", 0.1461, 0.1243, 0.7544], ["F", "4a", 0.2246, 0.8789, 0.0879]], "relaxed_in": "r²SCAN+rVV10", "starting_structure": "a measured one from the Crystallography Open Database"}, "ground_state": {"method": "r²SCAN+rVV10", "program": "dft", "energy_above_hull_meV_per_atom": 326, "band_gap_eV": 3.61, "magnetic_order": "none"}, "notes_on_the_results": {"notes": ["Spin–orbit coupling doesn't change the gap in r²SCAN on this structure, and so is taken not to change HSE06's.", "The remaining notes are on the crystal's structure and ground state.", "Its volume ends 7% smaller than in the measured structure from which it began. The calculation leaves out thermal and zero-point expansion."]}, "run_times": {"this_property": ["HSE06 single point with band energies (52 atoms, 12 k-points, bands at 6 k-points): 53 s on 32 vCPUs (Intel Xeon).", "r²SCAN single point (52 atoms, 16 k-points): 36 s on 4 vCPUs (Intel Xeon).", "r²SCAN single point (52 atoms, 60 k-points): 35 s on 16 vCPUs (Intel Xeon).", "r²SCAN single point with band energies, 2 runs (52 atoms, 16 k-points): 6 s (bands at 4 k-points) and 63 s (bands at 54 k-points) on 16 vCPUs.", "r²SCAN+SOC single point with band energies (52 atoms, 16 k-points, with a search for the band edges over many further k-points): 6.5 min on 16 vCPUs (Intel Xeon).", "Together these used 2.7 vCPU-hours.", "Of these, the runs added for a study of the band edges with spin–orbit coupling (methods run: r²SCAN, r²SCAN+SOC) used 2.2 vCPU-hours.", "A calculation may also rest on runs that weren't added for it."]}}